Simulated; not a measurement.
{"formula": "La2CoNi2", "space_group": "Immm", "property": "plasma frequency and Fermi velocity", "method": {"name": "r²SCAN", "program": "The DFT code and BoltzTraP2 26.3.1", "known_error": "In our tests on 28 metals, its plasma frequencies missed the measured ones by 13% in the median and were mostly too high, most of all in the magnets Fe and FeSn, at 1.7 and 2.6 times the measured."}, "notes": ["BoltzTraP2 interpolated the bands from 1215 irreducible k-points. The sums over the Fermi surface are at 300 K, without spin–orbit coupling. The plasma frequency is Drude's, unscreened. All electrons are taken to have one mean free path λ, which isn't calculated. Correlations that make electrons heavier are left out.", "These are the figures of the magnetic order that is given, and can change much with that order.", "The remaining notes are on the crystal's structure and ground state.", "r²SCAN puts the magnetic metals Cr, Fe and Co too low in energy beside many of their compounds, so one that has been made can seem unstable, most of all where that element is among its competing phases.", "r²SCAN can give a metal moments that are too large, or that the real one lacks, and can choose the wrong order."], "values": {"plasma_frequency_eV": 2.6, "rms_fermi_velocity_1e5_m_per_s": 2.81, "resistivity_times_mean_free_path_1e-16_ohm_m2": 22.2, "lowest_plasma_frequency_eV": 2.24, "highest_plasma_frequency_eV": 2.95, "resistivity_times_mean_free_path_along_best_axis_1e-16_ohm_m2": 16.6, "resistivity_times_mean_free_path_along_worst_axis_1e-16_ohm_m2": 31.9}, "structure": {"cell": {"a": 4.232, "b": 5.126, "c": 9.097}, "sites": [["La", "4i", 0, 0, 0.3151], ["Co", "2b", 0, 0.5, 0.5], ["Ni", "4g", 0, 0.2366, 0]], "relaxed_in": "r²SCAN", "starting_structure": "a calculated one from the Alexandria database"}, "ground_state": {"method": "r²SCAN", "program": "dft", "energy_above_hull_meV_per_atom": 60, "magnetic_order": "antiferromagnetic"}, "notes_on_the_results": {"notes": ["The plasma frequency is 2.95 eV along b, 2.57 along a and 2.24 along c, with a root mean square of 2.60. On their own k-mesh, these sums have 0.65 states per eV and atom at the Fermi level.", "The resistivity times λ is 16.6 × 10⁻¹⁶ Ω m² along b, 22.9 along a and 31.9 along c, with a harmonic mean of 22.2."]}, "run_times": {"this_property": ["r²SCAN single point with band energies, 9 runs (10 atoms, 448 k-points, spin-polarised): from 38 s (bands at 80 k-points) to 1.8 min (bands at 405 k-points) on 16 vCPUs (Intel Xeon), summing to 11 min.", "BoltzTraP2, band interpolation and Boltzmann transport, 4 runs (10 atoms): from 5 s (18 bands, 80 irreducible k-points) to 17 s (20 bands, 1,215 irreducible k-points) on 4 vCPUs (AMD EPYC), summing to 34 s.", "Together these used 3.0 vCPU-hours."]}}